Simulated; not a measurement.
{"material": "amorphous Y₀.₇Hf₀.₃O₁N₀.₄₃ on 4H-SiC", "family": "amorphous insulators on GaN and silicon carbide", "design": {"channel": "4H-SiC", "host": "Y", "guest": "Hf", "share": 0.3, "nitrogen": 0.3}, "what": "one cell of amorphous Y₀.₇Hf₀.₃O₁N₀.₄₃", "formula": "Hf12Y28N18O39", "method": "Quenched from the melt with the learned potential PET-MAD, which also gave the vibrations, and relaxed with its cell in r²SCAN (our DFT code). The gap with vibrations is from one snapshot, so its difference from the gap at rest is noisy. A gap is at Γ. It passes over one filled level for every 20 anions, and up to as many empty ones that are spread over fewer than ten atoms. The optical permittivity is from r²SCAN in VASP.", "check_against_measurements": {"summary": "Barriers for holes were compared with 18 photoemission values from three groups, mostly of simple oxides on GaN. A change of insulator within one group's values was 0.63 eV off, against 1.03 eV for predicting no change, but among the metal oxides alone it was hardly better than predicting no change. Barriers for electrons failed the same check (1.6 eV off, no better than no change), and oxynitrides, the interface's own dipole and the other properties are unchecked.", "properties": {"barrier for holes": {"bar": "missed, with an error in a change of 0.63 eV, where 0.5 was allowed and predicting no change gives 1.03", "least_change_taken_as_resolved": "0.65 eV"}}, "failed": {"barrier for electrons": "an error in a change of 1.63 eV, against a bar of 0.50 and 1.60 for predicting no change"}}, "known_limit": "Against 12 measured cases on GaN and SiC, ten of this method's conduction edges were within about 0.8 eV, as often high as low. MgO's was about 3 eV too low, and that of an oxide of Al and Ti 1.5 eV too high. So a change in the barrier for electrons between insulators was no better than predicting none.", "caveats": ["By our own rule, a cell is partly crystallised if its cations' strongest Bragg peak is over half a perfect crystal's. Glassy ones have 0.15 to 0.4 of it, and some lie between.", "The hybrid's gaps of these glasses can miss those of real films by about 2 eV either way. Silica's is 9.9 eV against a measured 8.9 (Afanas'ev and Stesmans, 2000), and MgO's barriers on GaN are 2.3 eV for holes and 0.1 for electrons, against a measured 1.2 and 2.8 (Supardan and colleagues, 2019)."], "quench_ps": 14.1, "partly_crystallised": false, "density_g_cm3": 6.304, "optical_permittivity_zz": 4.703, "gap_ev": {"r2scan": 3.032, "hse06": 3.789, "dielectric_dependent_pbe0": 4.228, "dielectric_dependent_pbe0_with_vibrations": 4.178}, "cations": {"Hf": {"anions_around": 5.5, "median_bond_angstrom": 2.105}, "Y": {"anions_around": 5.857, "median_bond_angstrom": 2.301}}, "largest_force_left_ev_angstrom": 0.042, "structure_from_learned_potential": {"lattice_angstrom": [[11.328, 0.0, 0.0], [0.0, 11.328, 0.0], [0.0, 0.0, 11.328]], "sites_fractional": [["O", 0.0913, 0.8591, 0.6984], ["Hf", 0.0357, 0.0727, 0.0116], ["Hf", 0.7154, 0.8688, 0.3763], ["Hf", 0.3765, 0.8735, 0.259], ["O", 0.4167, 0.6361, 0.8913], ["O", 0.4345, 0.4349, 0.0193], ["O", 0.3952, 0.0691, 0.6591], ["Y", 0.7245, 0.1411, 0.4944], ["O", 0.9424, 0.1462, 0.8588], ["Y", 0.0343, 0.5686, 0.068], ["N", 0.2378, 0.8122, 0.3677], ["Y", 0.1341, 0.2451, 0.2162], ["Hf", 0.7877, 0.287, 0.748], ["O", 0.1368, 0.1041, 0.6401], ["O", 0.4756, 0.3058, 0.7824], ["N", 0.0477, 0.7076, 0.2002], ["O", 0.6321, 0.2105, 0.6509], ["Y", 0.4985, 0.1518, 0.2808], ["N", 0.8867, 0.2, 0.6215], ["O", 0.4744, 0.1226, 0.9397], ["O", 0.9412, 0.6056, 0.7342], ["Hf", 0.2891, 0.7294, 0.9788], ["O", 0.092, 0.401, 0.6281], ["Y", 0.0781, 0.2424, 0.7687], ["O", 0.3739, 0.0424, 0.3919], ["Y", 0.6998, 0.3918, 0.3225], ["Y", 0.3117, 0.0889, 0.0468], ["N", 0.3443, 0.715, 0.1552], ["N", 0.9565, 0.2021, 0.1124], ["Y", 0.5559, 0.5934, 0.0493], ["O", 0.633, 0.7617, 0.0382], ["O", 0.1389, 0.2709, 0.4066], ["Y", 0.9151, 0.614, 0.3338], ["N", 0.3413, 0.2421, 0.1811], ["Y", 0.3657, 0.4332, 0.1999], ["Y", 0.8147, 0.8138, 0.0937], ["Y", 0.9806, 0.7815, 0.8472], ["O", 0.4484, 0.9968, 0.1502], ["N", 0.7368, 0.6847, 0.3821], ["Y", 0.7347, 0.5886, 0.5691], ["O", 0.1036, 0.6204, 0.4376], ["O", 0.3668, 0.3134, 0.5387], ["O", 0.8559, 0.9015, 0.7536], ["Y", 0.5379, 0.9207, 0.9877], ["Y", 0.9647, 0.3205, 0.4877], ["Y", 0.2424, 0.9714, 0.7592], ["Y", 0.411, 0.6917, 0.6998], ["O", 0.175, 0.4774, 0.1836], ["N", 0.7081, 0.4398, 0.7025], ["Hf", 0.1557, 0.7756, 0.5315], ["O", 0.8345, 0.235, 0.3653], ["O", 0.9001, 0.3936, 0.8595], ["O", 0.7106, 0.9902, 0.0566], ["O", 0.2106, 0.6242, 0.649], ["O", 0.1782, 0.1134, 0.8964], ["Y", 0.3614, 0.4414, 0.8445], ["Y", 0.7923, 0.0296, 0.8887], ["Y", 0.0541, 0.9014, 0.2707], ["N", 0.3329, 0.8882, 0.9185], ["N", 0.5584, 0.7559, 0.5913], ["O", 0.3376, 0.5466, 0.3683], ["N", 0.9458, 0.9202, 0.9898], ["N", 0.752, 0.9436, 0.5388], ["Hf", 0.6908, 0.8499, 0.6846], ["Y", 0.2504, 0.4697, 0.5228], ["Y", 0.2679, 0.1578, 0.5061], ["Y", 0.5633, 0.2886, 0.0008], ["O", 0.8841, 0.4829, 0.1848], ["N", 0.8535, 0.9082, 0.2646], ["O", 0.1759, 0.3979, 0.8468], ["O", 0.7276, 0.6873, 0.7538], ["N", 0.5218, 0.8367, 0.3471], ["N", 0.673, 0.2665, 0.1597], ["O", 0.555, 0.5151, 0.2279], ["O", 0.4131, 0.5031, 0.6587], ["N", 0.1498, 0.0435, 0.1568], ["Y", 0.8352, 0.3459, 0.056], ["Hf", 0.0988, 0.5387, 0.7591], ["Hf", 0.7908, 0.5467, 0.8399], ["Y", 0.9576, 0.9928, 0.615], ["N", 0.6106, 0.9653, 0.7959], ["O", 0.6847, 0.4711, 0.9683], ["O", 0.6545, 0.0472, 0.3353], ["O", 0.8543, 0.4734, 0.4535], ["N", 0.1386, 0.6494, 0.9072], ["O", 0.8782, 0.6527, 0.9695], ["Hf", 0.2058, 0.6537, 0.2794], ["Hf", 0.5234, 0.1251, 0.7689], ["O", 0.0319, 0.887, 0.4706], ["Hf", 0.5332, 0.3651, 0.5979], ["Y", 0.7949, 0.1023, 0.2065], ["Y", 0.4617, 0.9204, 0.5228], ["Y", 0.5285, 0.6416, 0.3762], ["O", 0.6992, 0.2081, 0.8814], ["O", 0.3106, 0.8403, 0.6132], ["O", 0.5813, 0.2703, 0.4289], ["O", 0.5927, 0.4917, 0.4855]]}, "structure_after_r2scan": {"lattice_angstrom": [[11.287, -0.148, -0.223], [-0.148, 11.31, -0.376], [-0.223, -0.376, 11.384]], "sites_fractional": [["O", 0.0821, 0.8548, 0.69], ["Hf", 0.0335, 0.0767, 0.0144], ["Hf", 0.7199, 0.8652, 0.3711], ["Hf", 0.3867, 0.8647, 0.2561], ["O", 0.4056, 0.6354, 0.8956], ["O", 0.4248, 0.4364, 0.0217], ["O", 0.39, 0.065, 0.6572], ["Y", 0.7232, 0.1407, 0.4955], ["O", 0.9336, 0.1744, 0.8741], ["Y", 0.0282, 0.5663, 0.0545], ["N", 0.262, 0.8074, 0.3802], ["Y", 0.1379, 0.2506, 0.2211], ["Hf", 0.7887, 0.2893, 0.7551], ["O", 0.1367, 0.1016, 0.6417], ["O", 0.4775, 0.3053, 0.7905], ["N", 0.056, 0.7047, 0.1983], ["O", 0.6324, 0.2085, 0.654], ["Y", 0.4987, 0.1492, 0.2839], ["N", 0.8916, 0.2063, 0.6299], ["O", 0.4686, 0.121, 0.9363], ["O", 0.9391, 0.5951, 0.7134], ["Hf", 0.2805, 0.7315, 0.9773], ["O", 0.1039, 0.3934, 0.6292], ["Y", 0.0767, 0.241, 0.7716], ["O", 0.3801, 0.0404, 0.3906], ["Y", 0.7019, 0.3893, 0.3259], ["Y", 0.3103, 0.0809, 0.0489], ["N", 0.3416, 0.7069, 0.1514], ["N", 0.9566, 0.2026, 0.1248], ["Y", 0.5396, 0.6034, 0.0673], ["O", 0.6248, 0.7633, 0.0268], ["O", 0.1455, 0.2728, 0.4113], ["Y", 0.9191, 0.6152, 0.3263], ["N", 0.3455, 0.24, 0.1834], ["Y", 0.368, 0.4316, 0.2019], ["Y", 0.8094, 0.8225, 0.0778], ["Y", 0.9631, 0.7799, 0.83], ["O", 0.4486, 0.9894, 0.1492], ["N", 0.7511, 0.6878, 0.4032], ["Y", 0.7716, 0.5801, 0.5761], ["O", 0.1052, 0.6197, 0.4292], ["O", 0.3735, 0.3062, 0.5405], ["O", 0.8558, 0.9144, 0.7439], ["Y", 0.5359, 0.9247, 0.9784], ["Y", 0.9698, 0.3178, 0.4906], ["Y", 0.2375, 0.9713, 0.7606], ["Y", 0.4072, 0.6939, 0.708], ["O", 0.174, 0.4725, 0.1836], ["N", 0.7087, 0.4385, 0.704], ["Hf", 0.1575, 0.7731, 0.5283], ["O", 0.8339, 0.2295, 0.3722], ["O", 0.8872, 0.4145, 0.8766], ["O", 0.7112, 0.9947, 0.0479], ["O", 0.2141, 0.6197, 0.6472], ["O", 0.1711, 0.113, 0.9], ["Y", 0.3607, 0.4408, 0.8418], ["Y", 0.7907, 0.0372, 0.885], ["Y", 0.0563, 0.8992, 0.2643], ["N", 0.3272, 0.8869, 0.9175], ["N", 0.543, 0.7557, 0.5907], ["O", 0.3415, 0.5427, 0.3741], ["N", 0.9395, 0.9261, 0.9771], ["N", 0.7497, 0.9466, 0.5355], ["Hf", 0.6867, 0.8503, 0.6739], ["Y", 0.2581, 0.4581, 0.5205], ["Y", 0.2698, 0.1507, 0.5091], ["Y", 0.5558, 0.2943, 0.0044], ["O", 0.8851, 0.4877, 0.1707], ["N", 0.8554, 0.9055, 0.2574], ["O", 0.1698, 0.4073, 0.8504], ["O", 0.7414, 0.6987, 0.7535], ["N", 0.532, 0.8254, 0.3416], ["N", 0.6756, 0.266, 0.1598], ["O", 0.5566, 0.5145, 0.237], ["O", 0.4211, 0.5025, 0.6614], ["N", 0.1479, 0.044, 0.1557], ["Y", 0.8348, 0.3316, 0.0526], ["Hf", 0.0992, 0.5415, 0.7513], ["Hf", 0.77, 0.5513, 0.853], ["Y", 0.9559, 0.9878, 0.6049], ["N", 0.6085, 0.966, 0.7899], ["O", 0.6626, 0.4844, 0.9685], ["O", 0.6563, 0.0448, 0.3294], ["O", 0.8694, 0.4707, 0.4435], ["N", 0.1259, 0.6586, 0.9018], ["O", 0.8771, 0.6625, 0.9664], ["Hf", 0.2101, 0.6467, 0.2782], ["Hf", 0.523, 0.1274, 0.7681], ["O", 0.042, 0.8868, 0.4603], ["Hf", 0.5451, 0.3703, 0.6013], ["Y", 0.7947, 0.1026, 0.2111], ["Y", 0.4413, 0.9073, 0.5192], ["Y", 0.5365, 0.6381, 0.4009], ["O", 0.6966, 0.2166, 0.8858], ["O", 0.3055, 0.8369, 0.6268], ["O", 0.587, 0.2704, 0.4319], ["O", 0.6092, 0.49, 0.4932]]}, "run_times": ["r²SCAN and HSE06 on the channel's crystal in our DFT code (8 atoms): 8 s on 16 vCPUs (Intel Xeon).", "melt, quench and vibrations of the glass with PET-MAD, 6 runs (97 atoms): 1,109 to 1,842 s each on 4 vCPUs (AMD EPYC).", "r²SCAN relaxation of the glass in our DFT code, 6 runs (97 atoms): 119 to 697 s each on 16 vCPUs (AMD EPYC, Intel Xeon).", "levels of the glass in our DFT code, once with HSE06 and twice with dielectric-dependent PBE0, 6 runs (97 atoms): 278 to 493 s each on 16 vCPUs (AMD EPYC, Intel Xeon).", "melt and quench of the insulator on the channel with PET-MAD, 10 runs (276 atoms): 1,181 to 1,949 s each on 16 vCPUs (AMD EPYC).", "r²SCAN relaxation of the stack in our DFT code, 10 runs (372 atoms): 397 to 1,478 s each on 16 vCPUs (AMD EPYC, Intel Xeon)."]}